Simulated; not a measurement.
{"formula": "KCo2Se2", "space_group": "I4/mmm", "property": "magnetic ordering temperature, exchange couplings and magnons", "method": {"name": "r²SCAN fit to collinear orders' energies, with a classical Monte Carlo", "program": "The DFT code and UppASD 6.0.2", "known_error": "On insulators in our tests, it came within a quarter of the measured ordering temperature for 8 of 17, and was mostly too high."}, "notes": ["Those differ slightly, which adds to the error of any difference between the runs, and can by itself fail a check.", "These values belong to the calculated collinear order, which may well not be the real one, and another order would have others.", "The couplings are from the energies of collinear orders, with the relaxed crystal held. 14 runs were made, in cells of up to 20 atoms. The k-meshes have 48 to 243 points. The order's distortion, which is averaged out of the structure, is left out of these runs too. It lowers the calculated order, so the model can understate that order's stability and its ordering temperature.", "The Curie–Weiss temperature is much rougher than an ordering temperature, and can have the wrong sign where couplings compete.", "With the same couplings, quantum spins S would have mean-field and Curie–Weiss temperatures (S + 1)/S times as large as these classical ones.", "The remaining notes are on the crystal's structure and ground state.", "r²SCAN's large moments can open a gap in a chalcogenide or pnictide of Fe, Co or Ni that is really a metal, as FeSe is, though a real gap may also be over twice as wide.", "r²SCAN can choose the wrong magnetic order, or give one to a crystal that really has none.", "r²SCAN puts the magnetic metals Cr, Fe and Co too low in energy beside many of their compounds, so this crystal's energy above the hull may be too high."], "caution": "Some of these results are doubtful; see the notes after them.", "structure": {"cell": {"a": 3.817, "c": 14.336}, "sites": [["K", "2a", 0, 0, 0], ["Co", "4d", 0, 0.5, 0.25], ["Se", "4e", 0, 0, 0.3561]], "relaxed_in": "r²SCAN", "starting_structure": "a calculated one from the Materials Project"}, "values": {"neel_temperature_K": null}, "measured": ["The measured magnetic order is ferromagnetic, at 3.5 K, by magnetometry and neutron diffraction, on a powder (Taskesen et al., Chemistry of Materials, 2025).", "The measured Curie temperature is about 78 K, by heat capacity measurements, on a single crystal (Wilfong et al., arXiv:1711.06725, 2017).", "A real order can be non-collinear, or repeat over a longer distance than any of the few arrangements that are calculated."], "ground_state": {"method": "r²SCAN", "program": "dft", "energy_above_hull_meV_per_atom": 45, "magnetic_order": "antiferromagnetic", "kind_of_order_is_decided_in_this_method": false}, "notes_on_the_results": {"notes": ["The fit is too poor for any of the figures below to be given as a value. Such a misfit comes from couplings of more than two spins, from orbitals that are filled differently in different orders, or from longer couplings than could be fitted.", "They are fitted to E = −Σ J e·e over pairs of unit vectors, so a positive J favours parallel spins. There are 5 couplings, out to 7.2 Å, which take in those of longer bonds. Of the couplings, 3 are too small to tell from none, and taken as none. The fit misses the energies by 17 meV per spin, where those energies span 260 meV per spin. The spins are Co 2.5 μB, by the orders' net moments.", "The chief couplings in meV, each with the first atom's number of such neighbours and how their spins lie: Co–Co +60.6 (4 at 2.70 Å, 25% opposed), −13.8 (4 at 5.40 Å, half opposed).", "All of one atom's couplings add up to: Co +121 meV. In such a sum each counts as positive where it favours this order. In the model, parallel spins lie 33 meV per spin below this order, with the structure held.", "Cooled in UppASD, the model ends in a spiral or canted state, 33 meV per spin below this order. That gain is 35.2% of the cooled state's energy. In that state the Co–Co pairs at 2.70 Å that are opposed in this order have a mean cosine of +1.00, and the Co–Co pairs at 5.40 Å that are opposed in this order have a mean cosine of +1.00. The gain is under twice what the fit misses its own energies by, so it doesn't show which state is really lower.", "In a classical Monte Carlo (UppASD) the cooled state orders at 104 K, against 724 K in mean field. That state isn't the collinear order that was calculated. In one direction its order has next to no stiffness, since its layers or chains are hardly coupled or since couplings cancel, and a lone layer or chain of such spins never quite orders. So the Monte Carlo's figure is only an estimate: the temperature at which the order spreads across the finite sample that was simulated, or across one of its layers. Whether and where the real crystal orders would depend on its anisotropy and on quantum fluctuations, which are left out. The Curie–Weiss temperature is +724 K.", "The remaining notes are on the crystal's structure and ground state.", "In its magnetic order, a distortion strains the crystal by up to 0.4% and shifts atoms by up to 0.09 Å, which is averaged out in the structure that is given."]}, "run_times": {"this_property": ["r²SCAN single point, 12 runs (spin-polarised): from 10 s (5 atoms, 243 k-points) to 56 s (20 atoms, 48 k-points) on 4 vCPUs (AMD EPYC), summing to 5.1 min.", "r²SCAN single point, 2 runs (10 atoms, 120 k-points, spin-polarised): 27 to 29 s each on 4 vCPUs (AMD EPYC).", "UppASD, classical Heisenberg Monte Carlo temperature scan with the model's ground state (8 spins and 32 couplings per cell, supercells of some thousands of spins): 2.1 min on 16 vCPUs (AMD EPYC).", "Together these used 58 vCPU-minutes."]}}